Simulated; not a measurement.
{"formula": "Pd6SnSb2", "space_group": "P-62m", "property": "relaxed structure and formation energy", "method": {"name": "r²SCAN", "program": "dft", "known_error": "On compounds other than oxides and halides in our tests, it missed measured formation enthalpies by 0.06 eV per atom and volumes by 1.6% on average. Its competing phases and elements may have used any of our builds. Put on one zero, their energies agreed within 0.13 meV per atom in nine of ten, but about one magnetic run in fifty ended in another state."}, "notes": ["A learned potential took the relaxation's first steps, and DFT finished it. No distortion of lower symmetry was looked for, except any that an order of spins or orbitals brings, so the crystal may be unstable against one.", "The values with spin–orbit coupling rest on a further run, with no atom moved. All the others leave it out.", "The hull is built from a list of measured and predicted phases of these elements, in the same method. Most of those were relaxed by a learned potential and then loosely by DFT, which in a few left the potential's cell as it was.", "In our tests the cohesive energies of 22 transition metals missed by 0.4 eV per atom on average, and a compound carries its elements' errors in proportion.", "The states at the Fermi level are averaged over about 0.1 eV.", "A label such as Pd1 counts that element's sites, in the structure's order.", "The formation energy is relative to fcc Pd (ferromagnetic in r²SCAN, unlike the real metal; the moments lower that metal by about 10 meV per Pd atom), grey Sn and rhombohedral Sb.", "Our list of phases has no other structure of this formula, so none was compared.", "r²SCAN puts grey tin, the reference for Sn, about 0.1 eV per atom too far below white tin, the metal (against the real difference in Mehl et al., arXiv:2010.07168). So a metal's formation energy can be about 0.1 eV too high for each Sn atom, as our fit to measured intermetallics also finds, with a wide scatter. That changes its energy above the hull only where elemental Sn is a competing phase."], "values": {"formation_energy_eV_per_atom": -0.457, "energy_above_hull_meV_per_atom": 17, "cohesive_energy_eV_per_atom": 4.12, "band_gap_eV": 0.0, "states_at_fermi_level_per_eV_per_atom": 0.32, "unenhanced_sommerfeld_coefficient_mJ_per_K2_per_mol_of_atoms": 0.75, "density_g_per_cm3": 10.74, "volume_Å3_per_atom": 17.19, "magnetic_order": "none", "formation_energy_with_spin_orbit_eV_per_atom": -0.449, "band_gap_with_spin_orbit_eV": 0.0, "states_at_fermi_level_with_spin_orbit_per_eV_per_atom": 0.31, "dimensions_of_bonding": 3, "is_polar": false, "nearest_neighbours_Å": {"Pd–Sb": 2.64, "Pd–Sn": 2.72}, "neighbours": {"Pd1": "1 Sn at 2.77 Å, 4 Sb at 2.85 Å and 8 Pd (2 at 2.96, 4 at 3.00 and 2 at 3.21 Å)", "Pd2": "2 Sb at 2.64 Å, 2 Sn at 2.72 Å and 8 Pd (2 at 2.96, 4 at 3.00 and 2 at 3.21 Å) [anticuboctahedron]", "Sn": "9 Pd (6 at 2.72 and 3 at 2.77 Å) and 2 Sn at 3.21 Å", "Sb": "9 Pd (3 at 2.64 and 6 at 2.85 Å) and 2 Sb at 3.21 Å"}, "lowest_mixture_of_other_formulas": [{"formula": "Pd2Sb", "space_group": "Cmc2_1", "share_of_atoms": 0.667, "formation_energy_eV_per_atom": -0.446, "structure_is_from": "the Materials Project"}, {"formula": "Pd2Sn", "space_group": "Pnma", "share_of_atoms": 0.333, "formation_energy_eV_per_atom": -0.528, "structure_is_from": "the Materials Project"}], "energy_above_that_mixture_meV_per_atom": 17}, "structure": {"cell": {"a": 7.457, "c": 3.213}, "sites": [["Pd", "3f", 0.3712, 0, 0], ["Pd", "3g", 0.7051, 0, 0.5], ["Sn", "1a", 0, 0, 0], ["Sb", "2d", "1/3", "2/3", 0.5]], "relaxed_in": "r²SCAN", "before_relaxation": {"source": "a calculated one from the Alexandria database", "space_group": "P-62m", "cell": {"a": 7.499, "c": 3.255}, "sites": [["Pd", "3f", 0.3713, 0, 0], ["Pd", "3g", 0.705, 0, 0.5], ["Sn", "1a", 0, 0, 0], ["Sb", "2d", "1/3", "2/3", 0.5]]}}, "notes_on_the_results": {"notes": ["The relaxed crystal is itself among the listed phases, one from Alexandria.", "No lower state came from starting with parallel spins."]}, "run_times": {"relaxation_and_ground_state": ["The learned potential PET-MAD, first guess at the structure, which DFT may not use (9 atoms): 14 s on 4 vCPUs (AMD EPYC).", "r²SCAN single point, 5 runs (9 atoms): from 9 s (112 k-points, spin-polarised) to 28 s (735 k-points) on 4 vCPUs (AMD EPYC), summing to 85 s.", "r²SCAN relaxation (9 atoms, 275 k-points, 7 steps): 30 s on 4 vCPUs (AMD EPYC).", "r²SCAN single point with band energies (9 atoms, 324 k-points, bands at 144 k-points): 14 s on 16 vCPUs (AMD EPYC).", "r²SCAN single point with density of states (9 atoms, 144 k-points, 1,152-point k-mesh for the density of states): 20 s on 4 vCPUs (AMD EPYC).", "r²SCAN+SOC single point with density of states (9 atoms, 144 k-points, 1,152-point k-mesh for the density of states): 24 s on 16 vCPUs (AMD EPYC).", "Together these used 20 vCPU-minutes."]}}